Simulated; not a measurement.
{"material": "amorphous Si₀.₆Zr₀.₄O₂ on GaAs", "family": "amorphous insulators on silicon, germanium and other cubic channels", "design": {"channel": "GaAs", "host": "Si", "guest": "Zr", "share": 0.4, "nitrogen": 0}, "what": "one cell of amorphous Si₀.₆Zr₀.₄O₂", "formula": "Zr14O70Si21", "method": "Quenched from the melt with the learned potential PET-MAD, which also gave the vibrations, and relaxed with its cell in r²SCAN (our DFT code). The gap with vibrations is from one snapshot, so its difference from the gap at rest is noisy. A gap is at Γ. It passes over one filled level for every 20 anions, and up to as many empty ones that are spread over fewer than ten atoms. The optical permittivity is from r²SCAN in VASP.", "check_against_measurements": {"summary": "This method failed its check, against internal photoemission from one group on 12 channels and photoemission from seven groups on silicon. Between channels, a change in the insulator's conduction edge over the channel's valence edge was 0.68 eV off (root mean square), where 0.5 was allowed and predicting no change gives 0.70. A change of insulator was 0.69 eV off for electrons, against 0.64, and 0.87 for holes, against 0.92. Without silica, both were about twice as far off as predicting no change. Against internal photoemission, the conduction edges of insulators other than silica lay 0.5 eV too low on silicon, on average, and 0.5 eV too high on germanium. Barriers for holes were 0.7 eV too high on average, and Al₂O₃'s and HfO₂'s on silicon 0.9 to 2.3 eV too high. Nine of the alloy channels weren't compared, SiGe among them. The channel's gap, which the barrier for electrons subtracts, is unchecked, as are the density, the permittivity and the bonds.", "properties": {}}, "caveats": ["By our own rule, a cell is partly crystallised if its cations' strongest Bragg peak is over half a perfect crystal's. Glassy ones have 0.15 to 0.4 of it, and some lie between.", "The hybrid's gaps of these glasses can miss those of real films by about 2 eV either way. Silica's is 9.9 eV against a measured 8.9 (Afanas'ev and Stesmans, 2000)."], "quench_ps": 13.8, "partly_crystallised": false, "density_g_cm3": 3.296, "optical_permittivity_zz": 2.926, "gap_ev": {"r2scan": 4.922, "hse06": 6.095, "dielectric_dependent_pbe0": 7.801, "dielectric_dependent_pbe0_with_vibrations": 7.737}, "cations": {"Si": {"anions_around": 4.095, "median_bond_angstrom": 1.624}, "Zr": {"anions_around": 5.786, "median_bond_angstrom": 2.098}}, "largest_force_left_ev_angstrom": 0.05, "structure_from_learned_potential": {"lattice_angstrom": [[11.468, 0.0, 0.0], [0.0, 11.468, 0.0], [0.0, 0.0, 11.468]], "sites_fractional": [["Si", 0.0137, 0.9083, 0.9288], ["O", 0.8202, 0.5758, 0.674], ["O", 0.591, 0.1738, 0.9692], ["Si", 0.5387, 0.0427, 0.7179], ["O", 0.757, 0.7968, 0.8052], ["O", 0.6627, 0.1892, 0.2611], ["O", 0.7788, 0.6931, 0.0163], ["O", 0.2929, 0.1519, 0.2642], ["O", 0.0184, 0.1041, 0.5805], ["O", 0.107, 0.1941, 0.1316], ["O", 0.832, 0.1725, 0.0993], ["O", 0.2705, 0.6799, 0.9815], ["O", 0.8778, 0.5762, 0.2249], ["O", 0.0575, 0.8794, 0.2038], ["Zr", 0.782, 0.8706, 0.1174], ["Si", 0.1829, 0.6262, 0.6331], ["Zr", 0.8863, 0.5459, 0.0542], ["O", 0.8077, 0.6245, 0.4487], ["Si", 0.5132, 0.8811, 0.3752], ["Zr", 0.8129, 0.9234, 0.4173], ["O", 0.1739, 0.425, 0.8696], ["Si", 0.9644, 0.1414, 0.4569], ["Si", 0.2371, 0.3043, 0.8307], ["O", 0.6591, 0.5971, 0.2734], ["O", 0.6386, 0.8577, 0.9972], ["O", 0.4054, 0.3708, 0.5878], ["O", 0.9895, 0.2228, 0.9426], ["Zr", 0.4877, 0.2092, 0.2509], ["O", 0.3201, 0.65, 0.5735], ["O", 0.1203, 0.4203, 0.2676], ["O", 0.2122, 0.9756, 0.614], ["O", 0.4543, 0.5287, 0.7504], ["Si", 0.6857, 0.7482, 0.9178], ["Si", 0.9361, 0.5257, 0.7333], ["O", 0.0446, 0.0901, 0.3413], ["Zr", 0.4513, 0.5284, 0.5535], ["O", 0.2757, 0.4627, 0.1153], ["O", 0.471, 0.3584, 0.1643], ["O", 0.5754, 0.6718, 0.8886], ["Zr", 0.5302, 0.0179, 0.005], ["Si", 0.7318, 0.6092, 0.5694], ["O", 0.6007, 0.3691, 0.841], ["Si", 0.1014, 0.1556, 0.9976], ["Si", 0.4709, 0.4207, 0.8401], ["Zr", 0.0947, 0.3419, 0.5784], ["Zr", 0.1855, 0.7868, 0.1147], ["O", 0.2267, 0.953, 0.3329], ["Si", 0.7506, 0.1077, 0.1922], ["O", 0.801, 0.782, 0.2805], ["O", 0.519, 0.7747, 0.2802], ["Zr", 0.4014, 0.6713, 0.8564], ["Zr", 0.1263, 0.5911, 0.8928], ["Si", 0.729, 0.8441, 0.6739], ["Si", 0.4152, 0.4715, 0.1039], ["O", 0.4482, 0.9916, 0.3145], ["O", 0.7833, 0.2388, 0.8742], ["O", 0.4645, 0.5934, 0.1549], ["O", 0.0939, 0.0143, 0.9803], ["O", 0.6257, 0.5213, 0.5578], ["O", 0.3049, 0.9098, 0.1338], ["O", 0.6683, 0.0121, 0.1243], ["O", 0.4622, 0.2265, 0.4153], ["O", 0.2453, 0.6233, 0.7673], ["O", 0.0707, 0.7816, 0.9691], ["O", 0.4374, 0.0654, 0.6236], ["O", 0.9656, 0.3983, 0.6843], ["O", 0.0668, 0.5448, 0.0705], ["O", 0.4834, 0.0038, 0.8421], ["Zr", 0.3614, 0.2128, 0.551], ["O", 0.3939, 0.8073, 0.7573], ["O", 0.8344, 0.0933, 0.4471], ["O", 0.6435, 0.9214, 0.4088], ["O", 0.4275, 0.0835, 0.1269], ["O", 0.6116, 0.1639, 0.7381], ["O", 0.8318, 0.001, 0.2457], ["O", 0.2122, 0.1998, 0.9219], ["O", 0.9939, 0.2786, 0.4328], ["O", 0.205, 0.2672, 0.6965], ["O", 0.0492, 0.6129, 0.7178], ["O", 0.4422, 0.8388, 0.4861], ["O", 0.4406, 0.4862, 0.9637], ["O", 0.6752, 0.7357, 0.6001], ["O", 0.1563, 0.5015, 0.565], ["Si", 0.6449, 0.2355, 0.8542], ["Si", 0.7877, 0.641, 0.3096], ["O", 0.1473, 0.7643, 0.6002], ["O", 0.0073, 0.897, 0.4318], ["O", 0.8435, 0.8853, 0.598], ["O", 0.0089, 0.9146, 0.7894], ["Si", 0.8617, 0.2554, 0.9895], ["O", 0.889, 0.9173, 0.9965], ["Si", 0.5216, 0.6323, 0.2783], ["Si", 0.0858, 0.9484, 0.3233], ["Zr", 0.1417, 0.2477, 0.2938], ["Si", 0.3277, 0.0114, 0.2357], ["O", 0.3791, 0.3151, 0.8281], ["O", 0.4572, 0.567, 0.3826], ["O", 0.2152, 0.2563, 0.4619], ["O", 0.1913, 0.6506, 0.2235], ["Si", 0.163, 0.5195, 0.1789], ["O", 0.9364, 0.5423, 0.8768], ["O", 0.8424, 0.3857, 0.0402], ["Zr", 0.0492, 0.9287, 0.6209], ["Zr", 0.3212, 0.8406, 0.6053], ["O", 0.6332, 0.9458, 0.6773]]}, "structure_after_r2scan": {"lattice_angstrom": [[11.653, 0.185, 0.052], [0.185, 11.265, 0.106], [0.052, 0.106, 11.468]], "sites_fractional": [["Si", 0.0098, 0.9107, 0.9301], ["O", 0.8245, 0.5737, 0.6754], ["O", 0.5907, 0.1727, 0.9677], ["Si", 0.5358, 0.0385, 0.7194], ["O", 0.7556, 0.7921, 0.8046], ["O", 0.6624, 0.1889, 0.2637], ["O", 0.7767, 0.6879, 0.0161], ["O", 0.2911, 0.1523, 0.2635], ["O", 0.013, 0.1112, 0.5796], ["O", 0.1053, 0.1984, 0.1293], ["O", 0.8258, 0.1719, 0.0943], ["O", 0.2701, 0.6855, 0.9795], ["O", 0.8786, 0.5635, 0.2249], ["O", 0.0624, 0.8857, 0.2064], ["Zr", 0.7819, 0.8667, 0.1181], ["Si", 0.1846, 0.6295, 0.632], ["Zr", 0.8885, 0.5413, 0.0534], ["O", 0.807, 0.6087, 0.448], ["Si", 0.5198, 0.8791, 0.3785], ["Zr", 0.8152, 0.9242, 0.4168], ["O", 0.1753, 0.4277, 0.8697], ["Si", 0.9615, 0.1488, 0.4546], ["Si", 0.2375, 0.3047, 0.8299], ["O", 0.6625, 0.5923, 0.2705], ["O", 0.6422, 0.8582, 0.9993], ["O", 0.4067, 0.3709, 0.5876], ["O", 0.9853, 0.2195, 0.9393], ["Zr", 0.489, 0.2036, 0.2549], ["O", 0.32, 0.6518, 0.5718], ["O", 0.1226, 0.4246, 0.2707], ["O", 0.2085, 0.9833, 0.6108], ["O", 0.4504, 0.5306, 0.7514], ["Si", 0.6833, 0.7462, 0.918], ["Si", 0.9419, 0.529, 0.7355], ["O", 0.0447, 0.0944, 0.3417], ["Zr", 0.4561, 0.529, 0.5557], ["O", 0.2783, 0.4663, 0.1177], ["O", 0.4715, 0.3561, 0.1666], ["O", 0.5705, 0.6786, 0.8897], ["Zr", 0.532, 0.0169, 0.0078], ["Si", 0.7343, 0.6021, 0.5711], ["O", 0.597, 0.3682, 0.837], ["Si", 0.0988, 0.1557, 0.997], ["Si", 0.4673, 0.4192, 0.8419], ["Zr", 0.0948, 0.3449, 0.5752], ["Zr", 0.1859, 0.7937, 0.1112], ["O", 0.2274, 0.9519, 0.3399], ["Si", 0.7492, 0.1073, 0.1911], ["O", 0.8041, 0.7751, 0.282], ["O", 0.525, 0.7757, 0.28], ["Zr", 0.3985, 0.6756, 0.8545], ["Zr", 0.1254, 0.5975, 0.892], ["Si", 0.7306, 0.8413, 0.6721], ["Si", 0.4156, 0.4731, 0.106], ["O", 0.4459, 0.9909, 0.3217], ["O", 0.7801, 0.2298, 0.8665], ["O", 0.4662, 0.5941, 0.1565], ["O", 0.0922, 0.0108, 0.9848], ["O", 0.6284, 0.517, 0.5681], ["O", 0.3052, 0.9108, 0.1385], ["O", 0.6677, 0.0112, 0.1281], ["O", 0.4565, 0.2217, 0.4173], ["O", 0.2431, 0.6296, 0.7669], ["O", 0.0666, 0.7804, 0.9705], ["O", 0.4328, 0.0596, 0.6277], ["O", 0.9745, 0.3982, 0.6908], ["O", 0.0677, 0.5422, 0.0698], ["O", 0.4863, 0.9981, 0.8459], ["Zr", 0.3569, 0.2123, 0.5542], ["O", 0.3863, 0.8131, 0.7521], ["O", 0.8363, 0.0973, 0.442], ["O", 0.6476, 0.9223, 0.406], ["O", 0.4306, 0.0811, 0.1312], ["O", 0.604, 0.1619, 0.7361], ["O", 0.8329, 0.9979, 0.2434], ["O", 0.2075, 0.1963, 0.9183], ["O", 0.9921, 0.2873, 0.4311], ["O", 0.2092, 0.2707, 0.6948], ["O", 0.0502, 0.6184, 0.7171], ["O", 0.4545, 0.8322, 0.4916], ["O", 0.44, 0.4862, 0.9651], ["O", 0.6812, 0.7345, 0.596], ["O", 0.1568, 0.5053, 0.5641], ["Si", 0.6429, 0.2316, 0.8498], ["Si", 0.7888, 0.6313, 0.3093], ["O", 0.1482, 0.7703, 0.5972], ["O", 0.0083, 0.899, 0.434], ["O", 0.8432, 0.8852, 0.598], ["O", 0.0081, 0.9212, 0.7907], ["Si", 0.8562, 0.2517, 0.9807], ["O", 0.8859, 0.9198, 0.9967], ["Si", 0.5269, 0.6307, 0.2772], ["Si", 0.0885, 0.9499, 0.3268], ["Zr", 0.1422, 0.2485, 0.292], ["Si", 0.3283, 0.0098, 0.2403], ["O", 0.3776, 0.3138, 0.8316], ["O", 0.4653, 0.5668, 0.3847], ["O", 0.2132, 0.2548, 0.4621], ["O", 0.1863, 0.6553, 0.2201], ["Si", 0.1628, 0.5223, 0.1775], ["O", 0.9424, 0.5474, 0.8779], ["O", 0.8344, 0.3861, 0.0256], ["Zr", 0.0498, 0.9334, 0.6217], ["Zr", 0.3209, 0.8455, 0.598], ["O", 0.6322, 0.9436, 0.6748]]}, "run_times": ["r²SCAN and HSE06 on the channel's crystal in our DFT code (8 atoms): 46 s on 16 vCPUs (Intel Xeon).", "melt, quench and vibrations of the glass with PET-MAD, 6 runs (105 atoms): 914 to 1,838 s each on 4 vCPUs (AMD EPYC, Intel Xeon).", "r²SCAN relaxation of the glass in our DFT code, 6 runs (105 atoms): 167 to 313 s each on 16 vCPUs (AMD EPYC).", "levels of the glass in our DFT code, once with HSE06 and twice with dielectric-dependent PBE0, 6 runs (105 atoms): 193 to 270 s each on 16 vCPUs (AMD EPYC).", "melt and quench of the insulator on the channel with PET-MAD, 10 runs (235 atoms): 821 to 1,258 s each on 16 vCPUs (AMD EPYC).", "r²SCAN relaxation of the stack in our DFT code, 10 runs (235 atoms): 200 to 615 s each on 16 vCPUs (AMD EPYC, Intel Xeon)."]}